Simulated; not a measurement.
{"formula": "InAlI4", "space_group": "P2_1/m", "property": "spin–orbit splittings at the band edges", "method": {"name": "r²SCAN with spin–orbit coupling", "program": "dft", "known_error": "In our tests on 11 semiconductors with no atom heavier than tellurium, r²SCAN's split-off energies were typically 5% under the measured ones (in Carrier and Wei, arXiv:cond-mat/0403409), while its gaps are usually too narrow, and its spin splittings have had only one test against measurement (Sakano et al., arXiv:1205.3005)."}, "notes": ["The bands, and so the gap, were made self-consistent with spin–orbit coupling, with no atom moved.", "The crystal has an inversion, which with time reversal keeps every level twofold, so no band's spins are split.", "Coordinates of k are in the reciprocal axes of the conventional cell.", "The remaining notes are on the crystal's structure and ground state.", "The gap of a halide in r²SCAN+rVV10 is typically 25 to 35% too narrow, by our tests.", "With spin–orbit coupling a gap in r²SCAN+rVV10 is usually too narrow, so it needn't be nearer the real one than the gap without."], "caution": "The crystal's structure or ground state is in some doubt; see the notes after the results.", "values": {"r²SCAN_gap_without_the_coupling_eV": 3.06, "r²SCAN_gap_with_the_coupling_eV": 2.94, "valence_top_at": "zone-boundary point k = (0.5, 0, 0)", "conduction_bottom_at": "zone-boundary point k = (0.5, 0, 0)", "valence_spin_splitting_meV": 0, "valence_spin_splitting_coefficient_α_eV_Å": 0, "conduction_spin_splitting_meV": 0, "conduction_spin_splitting_coefficient_α_eV_Å": 0}, "structure": {"cell": {"a": 7.081, "b": 11.661, "c": 12.005, "beta": 96.15}, "sites": [["In", "4f", 0.0924, 0.0186, 0.2985], ["Al", "2e", 0.0675, 0.25, 0.0272], ["Al", "2e", 0.2777, 0.25, 0.5572], ["I", "2e", 0.3993, 0.25, 0.3631], ["I", "2e", 0.8271, 0.25, 0.1719], ["I", "2e", 0.8826, 0.25, 0.8333], ["I", "2e", 0.9169, 0.25, 0.5117], ["I", "4f", 0.2741, 0.0718, 0.0525], ["I", "4f", 0.3873, 0.0693, 0.6633]], "relaxed_in": "r²SCAN+rVV10", "starting_structure": "a calculated one from the Materials Project"}, "ground_state": {"method": "r²SCAN+rVV10", "program": "dft", "energy_above_hull_meV_per_atom": 0, "magnetic_order": "none"}, "notes_on_the_results": {"notes": ["Without the coupling, neither edge is a threefold level that lies clear of the other bands, so no split-off energy is given.", "The remaining notes are on the crystal's structure and ground state.", "The ground state's band edges weren't searched for again with spin–orbit coupling, so its gap with that may be too wide."]}, "run_times": {"this_property": ["r²SCAN single point (24 atoms, 12 k-points): 30 s on 4 vCPUs (Intel Xeon).", "r²SCAN single point (24 atoms, 54 k-points): 18 s on 16 vCPUs (AMD EPYC).", "r²SCAN single point with band energies, 3 runs (24 atoms, 12 k-points): from 15 s (bands at 10 k-points) to 36 s (bands at 54 k-points) on 16 vCPUs (AMD EPYC), summing to 79 s.", "r²SCAN+SOC single point with band energies (24 atoms, 12 k-points, with a search for the band edges over many further k-points): 57 s on 16 vCPUs (AMD EPYC).", "Together these used 43 vCPU-minutes."]}}